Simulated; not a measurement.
{"formula": "SmCuSn", "space_group": "P6_3mc", "property": "band gap", "method": {"name": "HSE06, without phonons or spin–orbit coupling", "program": "our DFT code", "known_error": "In our tests HSE06 closed several narrow gaps, of up to 0.3 eV, and an optical one of 0.75 eV. A zero can also be false where the real crystal has a lower symmetry."}, "notes": ["The remaining notes are on the crystal's structure and ground state.", "Sm is calculated as trivalent, with its 4f electrons held in the core, so their moment and levels are left out. Its PAW file is pslibrary's, regenerated with an added f projector that was set by agreement with VASP.", "The ground state's values with spin–orbit coupling are our DFT code's without it, plus the changes that VASP finds in r²SCAN, since our DFT code can't add it with our PAW files that hold 4f electrons in the core."], "structure": {"cell": {"a": 4.553, "c": 7.491}, "sites": [["Sm", "2a", 0, 0, 0], ["Cu", "2b", "1/3", "2/3", 0.1835], ["Sn", "2b", "1/3", "2/3", 0.7686]], "relaxed_in": "r²SCAN", "starting_structure": "a calculated one from the Materials Project"}, "values": {"band_gap_eV": 0.0}, "ground_state": {"method": "r²SCAN", "program": "our DFT code", "energy_above_hull_meV_per_atom": 12, "band_gap_eV": 0.0, "band_gap_with_spin_orbit_eV": 0.0, "magnetic_order_without_4f_moments": "none"}, "notes_on_the_results": {"notes": ["The remaining notes are on the crystal's structure and ground state.", "The crystal lies 12 meV per atom above another structure of this formula, one built by analogy with a form of SmAuSn, in space group F-43m."]}, "run_times": {"this_property": ["Our DFT code, HSE06 single point with band energies (6 atoms, 144 k-points, bands at 1 k-point): 48 s on 16 vCPUs (AMD EPYC)."]}}